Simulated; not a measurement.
{"formula": "HfCoAl2", "space_group": "Cmcm", "property": "optical response and colour of a metal", "method": {"name": "r²SCAN", "program": "dft", "known_error": "In our tests on 21 metals, its reflectance near 633 nm missed the measured one by 4 percentage points in the median, but by 19 to 28 in copper, TiN and AuAl₂, and in an earlier test by 38 in VN."}, "notes": ["The spectrum is that of independent particles, without local fields or spin–orbit coupling. The free electrons' damping isn't calculated, but taken as 0.1 eV. The transitions between bands are smeared by 0.1 eV, and their lifetimes, which would smooth peaks and dips, are left out.", "A reflectance is a flat surface's at normal incidence, and the colour is that of its mirror reflection in daylight. They and ε are means over polarisations. The film is free-standing and has that mean ε, and the sunlight is AM1.5G. The sphere is far smaller than the wavelength, and a value for a range is a mean over photon energy.", "The lowest plasmon is taken as the first energy at which ε₁ rises through zero with an ε₂ under 2, or under 5 if that zero is sharp. The strongest peak of energy loss can lie far higher. Over 8 eV ε₁ often grazes zero, so the plasmon can be many eV wide, and another zero could have counted. Its energy hasn't been tested against measurement.", "The remaining notes are on the crystal's structure and ground state.", "r²SCAN puts the magnetic metals Cr, Fe and Co too low in energy beside many of their compounds, so one that has been made can seem unstable, most of all where that element is among its competing phases."], "values": {"unscreened_plasma_energy_of_free_electrons_eV": 3.92, "least_unscreened_plasma_energy_over_polarisations_eV": 2.8, "polarisation_of_plasmon_and_onset": "along a", "lowest_plasmon_eV": 18.0, "interband_onset_eV": null, "reflectance_percent": {"450 nm": 52, "550 nm": 53, "633 nm": 55, "650 nm": 54}, "permittivity_at_633_nm": {"ε1": 1.4, "ε2": 23}, "interband_ε2": {"0.5 eV": 31, "0.75 eV": 28, "1 eV": 30, "1.25 eV": 32, "1.5 eV": 25, "2 eV": 22, "3 eV": 11, "5 eV": 9.8}, "colour_CIELAB": {"L*": 78, "a*": 1, "b*": 2, "C*": 2}, "sunlight_absorbed_by_an_opaque_piece_percent": 44, "daylight_through_a_10_nm_film_percent": 22, "width_of_hyperbolic_range_eV": 0.0, "absorption_of_a_small_sphere_in_water_um2_per_um3": {"400 to 700 nm": 16, "700 to 1350 nm": 5.0}, "mean_interband_ε2_from_800_to_2500_nm": 29}, "structure": {"cell": {"a": 3.963, "b": 9.323, "c": 6.605}, "sites": [["Hf", "4c", 0, 0.0682, 0.25], ["Co", "4c", 0, 0.7903, 0.25], ["Al", "8f", 0, 0.3538, 0.052]], "relaxed_in": "r²SCAN", "starting_structure": "a calculated one from the Alexandria database"}, "ground_state": {"method": "r²SCAN", "program": "dft", "energy_above_hull_meV_per_atom": 20, "magnetic_order": "none"}, "notes_on_the_results": {"notes": ["The free electrons' plasma energy is 3.92 eV (4.8 along a, 4.0 along b and 2.8 along c). The plasmon is given for light polarised along a, where the crystal conducts best. That polarisation's ε₁ first rises through zero at 1.61 eV, but with an ε₂ of 16 that is too damped to count as a plasmon. The lowest zero that is sharp, or has little loss, is the plasmon at 18.00 eV.", "Up to 8 eV, the mean ε₂ of the transitions between bands has a local peak of 35 at 1.2 eV. For light polarised along a, the ε₂ of the transitions between bands is already over 1 at 0.3 eV, the lowest energy that is looked at, so no onset is given. A clear window, in which it stays under 1 just above the plasmon, is looked for only where the plasmon lies under 5 eV.", "At 633 nm, by axis, ε is 0.40 + 20i along a, −3.8 + 27i along b and 7.7 + 21i along c. Depending on the polarisation, it reflects 54% along a, 61% along b and 50% along c, a contrast of 11 points.", "The absorption of a small sphere of it in water has no strong, clear peak between 0.5 and 5 eV, but rises to 48 μm² per μm³ by 5 eV. The sphere's plasmon needs ε₁ near −3.5 and a small ε₂.", "From 2.85 eV to 6.29 eV, ε₁ is negative for one polarisation and positive for another, and that is the widest of several such stretches. But to count as hyperbolic it has to be larger in size than ε₂ in both, and no such range is 0.05 eV wide. Within that stretch it comes nearest at 2.99 eV, where ε is 2.3 + 8.1i along a, −1.5 + 14i along b and −3.4 + 13i along c."]}, "run_times": {"this_property": ["r²SCAN single point with independent-particle optics (8 atoms, 540 k-points, 58 empty bands, k·p interpolation between the k-points): 36 min on 4 vCPUs (Intel Xeon 6975P-C)."]}}